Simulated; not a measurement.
{"formula": "Y2SiO5", "space_group": "C2/c", "property": "core-level shift in X-ray photoemission", "of": {"line": "Si 2p", "reference": "silicon, in space group 227"}, "method": {"name": "r²SCAN without spin–orbit coupling, with a core electron taken out of one atom in a supercell of 96 atoms, and the valence electrons relaxed (ΔSCF). Our own script subtracts the reference crystal's result", "program": "VASP 6.6.1, with our DFT code and pydefect 0.10.1 for a charged supercell's images", "known_error": "In our tests on 16 lines of oxides with a gap, 11 shifts were 0.4 to 1.5 eV above the measured ones, by 1.1 on average, and the others, which were Ti's and those of the narrow-gap Bi₂O₂Se, were up to 0.8 below them."}, "notes": ["The hole leaves the supercell charged. The screening part includes a correction of +0.57 eV for its periodic images, with the electrons' permittivity of 3.3 to 3.4 that our DFT code gives in r²SCAN.", "Where Si is bonded to oxygen or fluorine, as here, its line is less sure than usual. In our tests on oxides, a second code's shifts differed from VASP's by 0.3 to 0.5 eV.", "Counted from the valence band's top, as the known error's measurements of such crystals are too, a shift tells as much of that top as of the atom's charge. Counted from the Fermi level, as most spectra are, the line would lie higher by up to that top's real distance from the conduction band. The top is r²SCAN's, whose error differs between kinds of state, so a small shift between two crystals with unlike tops may be the functional's.", "The reference is counted from its valence band's top, so the shift is higher than it would be from its Fermi level, by up to its gap. The reference's hole is corrected for its periodic images, and that is subtracted with it.", "A positive shift is a higher binding energy than the reference's. The initial-state part is from the level's depth in the ground state, and the screening part is positive where the hole is screened less well than in the reference. Satellites, vibrations and surfaces are left out.", "The level's depth is from the crystal's own cell, and the screening part from two runs of the supercell with the same settings, with the hole and without. There the hole's atom is a species of its own, and the others may have softer PAW files.", "The reference was calculated at its measured structure.", "The remaining notes are on the crystal's structure and ground state.", "The gap in r²SCAN is typically 20 to 30% too narrow, by our tests."], "values": {"binding_energy_from_the_valence_band_top_eV": 98.96, "binding_energy_shift_eV": 0.17, "initial_state_part_eV": -1.95, "screening_part_eV": 2.11, "counted_from": "the valence band's top", "reference_counted_from": "the valence band's top"}, "structure": {"cell": {"a": 14.434, "b": 6.736, "c": 10.424, "beta": 122.21}, "sites": [["Y", "8f", 0.0366, 0.2446, 0.4652], ["Y", "8f", 0.1415, 0.1237, 0.8351], ["Si", "8f", 0.1814, 0.4094, 0.3076], ["O", "8f", 0.0179, 0.0955, 0.8976], ["O", "8f", 0.0896, 0.4984, 0.1419], ["O", "8f", 0.1191, 0.2131, 0.3203], ["O", "8f", 0.2037, 0.1465, 0.6752], ["O", "8f", 0.2005, 0.4322, 0.9375]], "relaxed_in": "r²SCAN", "starting_structure": "a measured one from the Crystallography Open Database"}, "ground_state": {"method": "r²SCAN", "program": "our DFT code", "energy_above_hull_meV_per_atom": 0, "magnetic_order": "none"}, "run_times": {"this_property": ["Our DFT code, r²SCAN DFPT permittivity and Born charges with their ground state (32 atoms, 30 k-points): 5.3 min on 16 vCPUs (AMD EPYC).", "Our DFT code, r²SCAN DFPT permittivity and Born charges with their ground state (2 atoms, 9×9×9 k-mesh, 10×10×10 k-mesh for the field's response in a reduced basis): 9 s on 4 vCPUs (Intel Xeon).", "pydefect, image-charge correction, 2 runs: 2 s each on 4 vCPUs (AMD EPYC).", "Its runs, timed or not, include those on its reference."]}}